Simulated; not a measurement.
{"formula": "Hf3ZrGe2", "space_group": "Fmm2", "property": "orbital make-up of the electronic states", "method": {"name": "r²SCAN, with Löwdin's projections of the states", "program": "our DFT code", "known_error": "In our tests on 61 crystals, our DFT code and VASP agreed within 0.05 eV on a centre and 1 point on a share nine times in ten, but another choice of orbitals often changes a share by 10 to 60% of itself, and typically moves a centre by 0.1 eV, or by 0.3 for an early metal's d and 0.7 for a metal's p."}, "notes": ["Our DFT code projects the states on free atoms' orbitals, made orthogonal by Löwdin's method, and our own script averages over energy, so counts and shares are approximate.", "A shell's centre is the mean energy of the middle 80% of its filled states, over all its element's atoms, and its marks are the means around their 10% and 90% points. Its count includes its share of the bonds, so a formally empty shell has one too.", "Energies are from the Fermi level, and states are counted down to −17 eV. A shell may have gaps between its marks, so its centre is a mean and needn't be a level. Weight in a distant band can pull a mark far out, and the centre too.", "Densities of states are of both spins, and are converged to about 5%, except beside narrow peaks and in dips. Those at the Fermi level are averaged over about 0.1 eV, so beside a steep edge they take in its tail.", "The rest of the states lies in shells that aren't named, such as most elements' outer s, or in no orbital, as between the atoms. Most metals' empty p shells aren't projected on, so their neighbours' counts and shares take in part of that weight.", "These states are calculated without spin–orbit coupling, which would split Hf 5d."], "values": {"filled_shells": {"Hf 5d": {"electrons_per_atom": 3.1, "centre_eV": -1.61, "lower_mark_eV": -5.2, "upper_mark_eV": -0.4}, "Zr 4d": {"electrons_per_atom": 3.1, "centre_eV": -1.57, "lower_mark_eV": -4.8, "upper_mark_eV": -0.5}, "Ge 4s": {"electrons_per_atom": 1.3, "centre_eV": -9.1, "lower_mark_eV": -11.1, "upper_mark_eV": -4.5}, "Ge 4p": {"electrons_per_atom": 3.0, "centre_eV": -3.23, "lower_mark_eV": -6.7, "upper_mark_eV": -1.2}}, "states_at_the_fermi_level_per_eV_per_atom": 0.42, "mean_states_per_eV_per_atom_in_ranges_from_the_fermi_level": {"−1.5 to 0 eV": 0.99, "−0.3 to 0 eV": 0.43, "0 to 0.3 eV": 0.3, "0 to 1.5 eV": 0.43}, "shares_at_the_fermi_level_percent": {"Hf 5d": 63, "Zr 4d": 20, "Ge 4p": 7, "Ge 4s": 1, "the rest": 9}, "states_at_the_fermi_level_per_eV_per_atom_of_its_element": {"Hf 5d": 0.52, "Zr 4d": 0.51, "Ge 4s": 0.011, "Ge 4p": 0.091}}, "structure": {"cell": {"a": 5.31, "b": 9.38, "c": 9.35}, "sites": [["Hf", "4a", 0, 0, 0], ["Hf", "8c", 0, 0.1558, 0.3454], ["Zr", "4a", 0, 0, 0.6897], ["Ge", "8b", 0.25, 0.25, 0.0951]], "relaxed_in": "r²SCAN", "starting_structure": "a calculated one from the Open Quantum Materials Database"}, "ground_state": {"method": "r²SCAN", "program": "our DFT code", "energy_above_hull_meV_per_atom": 3, "magnetic_order": "none"}, "notes_on_the_results": {"notes": ["Within 1.5 eV of the Fermi level the density of states, per eV and atom and averaged over about 0.1 eV, is highest (1.53) at −0.95 eV. It stays above half of that from −1.48 to −0.43 eV. Within 1.5 eV of the Fermi level it is lowest (0.26) at +0.25 eV."]}, "run_times": {"this_property": ["Our DFT code, r²SCAN single point with density of states (6 atoms, 9×9×9 k-mesh, 16×16×16 k-mesh for the density of states): 52 s on 16 vCPUs (AMD EPYC)."]}}